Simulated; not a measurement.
{"formula": "HfCoPtZn", "space_group": "F-43m", "property": "magnetic ground state among collinear orders", "method": {"name": "r²SCAN", "program": "dft", "known_error": "On metals of V to Ni other than oxides and halides in our tests, it told rightly whether a magnet has a net moment or is an antiferromagnet in 82 of 96, made strong magnets' net moments 14% too large on average, and gave moments to 13 of 22 that have no magnetic order. Its competing phases and elements may have used any of our builds. Put on one zero, their energies agreed within 0.13 meV per atom in nine of ten, but about one magnetic run in fifty ended in another state."}, "notes": ["The moments are spins alone, and a site's is that within a sphere whose radius is about 0.4 of its atom's shortest bond.", "The values with spin–orbit coupling rest on a further run, with no atom moved and the spins started along c. All the others leave it out.", "r²SCAN puts the magnetic metals Cr, Fe and Co too low in energy beside many of their compounds, so one that has been made can seem unstable, most of all where that element is among its competing phases.", "Plain r²SCAN's moments in the antiferromagnetic metals that we tested were about right where the measured ones are large, but 1 to 2 μB too high where those are about 2 μB or less. Plain r²SCAN also gives moments, small or large, to many metals that have no magnetic order."], "caution": "Some of these results are doubtful; see the notes after them.", "values": {"magnetic_order": "antiferromagnetic", "kind_of_order_is_decided_in_this_method": true, "net_moment_μB_per_formula_unit": 0.0, "site_moments_μB": {"Co": [1.58, -1.58], "Pt": [0.07, -0.07]}, "with_spin_orbit": {"sizes_of_spin_moments_μB": {"Co": 1.58}}, "without_it_on_the_same_k_points": {"sizes_of_spin_moments_μB": {"Co": 1.58}}, "list_of_orders": [{"order": "the ground state's order (spins opposed in 2/3 of the Co–Co pairs at 4.41 Å)", "energy_meV_per_magnetic_atom": -46}, {"order": "parallel spins", "energy_meV_per_magnetic_atom": 0}, {"order": "spins opposed in half of the Co–Co pairs at 4.41 Å", "energy_meV_per_magnetic_atom": 180}]}, "structure": {"cell": {"a": 6.23}, "sites": [["Hf", "4a", 0, 0, 0], ["Co", "4c", 0.25, 0.25, 0.25], ["Pt", "4d", 0.75, 0.75, 0.75], ["Zn", "4b", 0.5, 0.5, 0.5]], "relaxed_in": "r²SCAN", "starting_structure": "a calculated one from the Alexandria database"}, "ground_state": {"method": "r²SCAN", "program": "dft", "energy_above_hull_meV_per_atom": 27}, "notes_on_the_results": {"notes": ["By their coarse meshes of k-points, the list's energies can be several meV off.", "The crystal's relaxation moved far from the starting structure.", "The crystal's relaxation began in space group I-4m2 with 4 atoms in the primitive cell, and ended within 0.03 Å of the higher symmetry of space group F-43m.", "Spins are opposed in 2/3 of the Co–Co pairs at 4.41 Å and in none at 6.23 Å. The spins form alternating (100) layers, 3.1 Å apart.", "This is the lowest state found from 13 collinear starts. The list's distances and energies, per Co, are from rougher runs with fewer k-points, on one structure close to the final one. With the two compared states relaxed and with the full k-points, this state lies 46 meV per Co below parallel spins."]}}